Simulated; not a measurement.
{"formula": "C9H9NO2S", "space_group": "P-1", "property": "band gap", "method": {"name": "HSE06, without phonons or spin–orbit coupling, but for the values that name the coupling", "program": "dft", "known_error": "In our tests on crystals of molecules or rare-gas atoms, HSE06's gap was 2 to 4.6 eV narrower than our G₀W₀'s and 3.8 narrower than one measured band gap, though 0.3 above one edge of absorption."}, "notes": ["Coordinates of k are in the reciprocal axes of the conventional cell."], "structure": {"cell": {"a": 5.435, "b": 8.09, "c": 10.355, "alpha": 79.96, "beta": 85.8, "gamma": 74.44}, "sites": [["C", "2i", 0.0216, 0.1238, 0.215], ["C", "2i", 0.0325, 0.8392, 0.1686], ["C", "2i", 0.1377, 0.9809, 0.1546], ["C", "2i", 0.1559, 0.6801, 0.1059], ["C", "2i", 0.1929, 0.1583, 0.7568], ["C", "2i", 0.1873, 0.7185, 0.4945], ["C", "2i", 0.2027, 0.8761, 0.7114], ["C", "2i", 0.3108, 0.0159, 0.6966], ["C", "2i", 0.3883, 0.6924, 0.0315], ["H", "2i", -0.0116, 0.7229, 0.5215], ["H", "2i", 0.0206, 0.6585, 0.0411], ["H", "2i", 0.1044, 0.2334, 0.2029], ["H", "2i", 0.2045, 0.838, 0.4317], ["H", "2i", 0.2026, 0.5635, 0.1809], ["H", "2i", 0.2739, 0.2689, 0.7454], ["H", "2i", 0.274, 0.6058, 0.4467], ["H", "2i", 0.311, 0.982, 0.096], ["H", "2i", 0.4866, 0.0116, 0.6394], ["O", "2i", 0.3161, 0.5385, 0.725], ["O", "2i", 0.3839, 0.3018, 0.3965], ["N", "2i", 0.4272, 0.2933, 0.0267], ["S", "2i", 0.3553, 0.6914, 0.6393]], "relaxed_in": "r²SCAN+rVV10", "starting_structure": "a measured one from the Crystallography Open Database"}, "values": {"band_gap_eV": 5.22, "gap_type": "direct", "valence_top_at": "zone-boundary point k = (0.5, 0.5, 0)", "conduction_bottom_at": "zone-boundary point k = (0.5, 0.5, 0)", "least_direct_gap_eV": 5.22, "band_gap_with_spin_orbit_eV": 5.22}, "ground_state": {"method": "r²SCAN+rVV10", "program": "dft", "energy_above_hull_meV_per_atom": 246, "band_gap_eV": 4.48, "magnetic_order": "none"}, "notes_on_the_results": {"notes": ["The conduction bands are as low at a point near k = (0.46, 0.4, −0.21), to within 0.01 eV.", "Spin–orbit coupling doesn't change the gap in r²SCAN on this structure, and so is taken not to change HSE06's.", "The remaining notes are on the crystal's structure and ground state.", "Its volume ends 7% smaller than in the measured structure from which it began. The calculation leaves out thermal and zero-point expansion."]}, "run_times": {"this_property": ["HSE06 single point with band energies (44 atoms, 18 k-points, bands at 7 k-points): 25 s on 16 vCPUs (AMD EPYC).", "r²SCAN single point, 2 runs (44 atoms): 8 s (24 k-points) and 15 s (105 k-points) on 16 vCPUs (AMD EPYC).", "r²SCAN single point with band energies, 3 runs (44 atoms, 24 k-points): from 9 s (bands at 30 k-points) to 17 s (bands at 115 k-points) on 16 vCPUs, summing to 36 s.", "r²SCAN+SOC single point with band energies (44 atoms, 24 k-points, with a search for the band edges over many further k-points): 34 s on 16 vCPUs (AMD EPYC).", "Together these used 31 vCPU-minutes.", "Of these, the runs added for a study of the band edges with spin–orbit coupling (methods run: r²SCAN, r²SCAN+SOC) used 25 vCPU-minutes.", "A calculation may also rest on runs that weren't added for it."]}}